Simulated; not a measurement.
{"formula": "SrTiO3", "space_group": "Pm-3m", "property": "core-level binding energy in X-ray photoemission", "of": {"line": "O 1s"}, "method": {"name": "HSE06 without the valence electrons' spin–orbit coupling, with a core electron taken out of one atom in a supercell of 80 atoms, and the valence electrons relaxed (ΔSCF)", "program": "dft", "known_error": "In our tests without moments, this calculation in HSE06 missed 25 measured lines of B to Ti by 0.45 eV on average, mostly on the low side."}, "notes": ["The hole leaves the supercell charged. The DFT code adds 0.37 eV for its periodic images, with the electrons' permittivity of 5.6 that it gives in r²SCAN.", "Counted from the valence band's top, an energy tells as much of that top as of the atom's charge, and a spectrum that is counted from the Fermi level would lie higher.", "The energies are the calculation's own, with no measured line to set their scale. In the supercell, the DFT code's search for a lower state of the electrons was off. Satellites, vibrations and surfaces are left out.", "The remaining notes are on the crystal's structure and ground state.", "The gap in r²SCAN is typically 20 to 30% too narrow, by our tests."], "values": {"binding_energy_from_the_valence_band_top_eV": 526.4, "counted_from": "the valence band's top"}, "structure": {"cell": {"a": 3.907}, "sites": [["Sr", "1a", 0, 0, 0], ["Ti", "1b", 0.5, 0.5, 0.5], ["O", "3c", 0, 0.5, 0.5]], "relaxed_in": "r²SCAN", "starting_structure": "a measured one from the Crystallography Open Database"}, "ground_state": {"method": "r²SCAN", "program": "dft", "energy_above_hull_meV_per_atom": 0, "magnetic_order": "none"}, "notes_on_the_results": {"notes": ["The same calculation in plain r²SCAN gives 527.75 eV. Part of that difference is the core's own, and alike in all of the element's crystals."]}, "run_times": {"this_property": ["HSE06 single point (5 atoms, 128 k-points): 7 s on 16 vCPUs (AMD EPYC).", "r²SCAN DFPT permittivity and Born charges with their ground state (5 atoms, 500 k-points, 500-point k-mesh for the density and further k-points of its own for the field's response): 7 s on 4 vCPUs (Intel Xeon).", "pydefect, image-charge correction: 2 s on 4 vCPUs (AMD EPYC).", "HSE06 ΔSCF core-level binding energy from a ground state and a spin-polarised core-hole run (80 atoms, 2×2×2 k-mesh): 13 min on 32 vCPUs (AMD EPYC).", "r²SCAN single point (5 atoms, 128 k-points): 3 s on 4 vCPUs (AMD EPYC).", "r²SCAN ΔSCF core-level binding energy from a ground state and a spin-polarised core-hole run (80 atoms, 2×2×2 k-mesh): 42 s on 16 vCPUs (AMD EPYC).", "Together these used 7.0 vCPU-hours."]}}